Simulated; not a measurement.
{"formula": "Ag2Ti2P2S11", "space_group": "Pnma", "property": "surface energy and band edges", "of": {"face": "(1 0 1)", "termination": "2 S, with AgS at 0.15 Å beneath it as cut"}, "method": {"name": "r²SCAN+rVV10 on a slab, with HSE06 for the band edges that are marked so", "program": "dft", "known_error": "In our tests on ten faces, ionisation energies were on average 0.4 eV off in HSE06 and 0.8 in r²SCAN, and up to 1.1 and 1.7 too low (MgO), and seven faces' affinities 0.3 and 0.4 eV off on average, and up to 0.9 and 1.2; the surface energy is untested."}, "notes": ["The band edges are the crystal's own, and leave out the face's states in the gap.", "Layers, chains or molecules can stay where the learned potential left them, with forces under the limit, so the outer atoms' moves are unsure.", "The cut breaks 2.3 Ag–S (2.56 to 2.57 Å), 2.3 Ti–S (2.63 Å) and 1.1 P–S (2.08 Å) bonds per nm², besides 1.1 Ag–S (3.22 Å) contacts, for the two new faces together.", "The slab is bare and stoichiometric. A learned potential (PET-OMat) chose its cut and starting positions, from which r²SCAN+rVV10 relaxed it, with its middle held. A reconstruction may have been missed.", "The remaining notes are on the crystal's structure and ground state.", "r²SCAN+rVV10 puts Cu's and Ag's filled d levels too high, so such a compound's gap is typically 0.6 to 1.1 eV too narrow, and can close."], "values": {"surface_energy_J_per_m2": 0.4, "ionisation_energy_eV": 5.85, "electron_affinity_eV": 5.05, "ionisation_energy_hse06_eV": 6.28, "electron_affinity_hse06_eV": 4.69, "gap_at_face_eV": 0.56, "filled_surface_states_above_valence_top_eV": 0.24, "tensile_surface_stress_averaged_over_directions_N_per_m": 0.1, "outer_atoms_move_out_from_slab_middle_A": {"S": 0.02}}, "structure": {"cell": {"a": 8.496, "b": 6.83, "c": 24.084}, "sites": [["Ag", "4c", 0.0997, 0.25, 0.1942], ["Ag", "4c", 0.1082, 0.25, 0.6928], ["Ti", "8d", 0.2446, 0.5044, 0.9218], ["P", "4c", 0.0012, 0.25, 0.847], ["P", "4c", 0.4954, 0.25, 0.1509], ["S", "4c", 0.1404, 0.25, 0.4842], ["S", "4c", 0.2394, 0.25, 0.343], ["S", "4c", 0.2448, 0.25, 0.8453], ["S", "4c", 0.259, 0.25, 0.9848], ["S", "4c", 0.3799, 0.25, 0.4824], ["S", "4c", 0.3872, 0.25, 0.2254], ["S", "4c", 0.3945, 0.25, 0.7272], ["S", "8d", 0.0399, 0.5035, 0.1068], ["S", "8d", 0.043, 0.0037, 0.6075]], "relaxed_in": "r²SCAN+rVV10", "starting_structure": "a calculated one from the Materials Project", "slab": {"atoms": 204, "thickness_A": 24.0, "surface_cell": {"a": 6.83, "b": 25.54, "gamma": 90.0}}}, "ground_state": {"method": "r²SCAN+rVV10", "program": "dft", "energy_above_hull_meV_per_atom": 0, "magnetic_order": "none"}, "notes_on_the_results": {"notes": ["Another cut of this face gives 0.38 J/m²."]}, "run_times": {"this_property": ["The learned potential PET-OMat, first guess at the structure, which DFT may not use (68 atoms): 19 s on 4 vCPUs (AMD EPYC).", "The learned potential PET-OMat, screening and relaxations of candidate slabs, 6 runs: from 11 s (at most 128 atoms) to 15 min (at most 200 atoms, 7 faces) on 16 vCPUs, summing to 30 min.", "r²SCAN+rVV10 relaxation in a fixed cell, 10 runs (cell with vacuum): from 46 s (68 atoms, 12 k-points, 6 steps) to 5.3 min (204 atoms, 4 k-points, 7 steps) on 16 vCPUs, summing to 26 min.", "r²SCAN+rVV10 single point, 16 runs: from 10 s (68 atoms, 6 k-points, cell with vacuum) to 4.0 min (204 atoms, 10 k-points, cell with vacuum) on 16 vCPUs, summing to 26 min.", "r²SCAN+rVV10 single point with band energies, 6 runs: from 20 s (68 atoms, 12 k-points, bands at 1 k-point) to 7.3 min (204 atoms, 10 k-points, bands at 10 k-points, cell with vacuum) on 16 vCPUs (AMD EPYC), summing to 20 min.", "HSE06 single point with band energies (68 atoms, 4 k-points, bands at 3 k-points): 68 s on 32 vCPUs (AMD EPYC).", "HSE06 single point, 4 runs (cell with vacuum): from 2.9 min (68 atoms, 6 k-points) to 8.0 min (136 atoms, 3 k-points) on 16 vCPUs (AMD EPYC), summing to 22 min.", "Together these used 33 vCPU-hours.", "These runs were for 5 cuts of its faces together."]}}